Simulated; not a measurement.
{"formula": "Fe3Al", "space_group": "Immm", "property": "magnetic moments under pressure", "method": {"name": "r²SCAN, from cells of slightly less and more volume with the shape and atoms relaxed, at 0 K", "program": "dft", "known_error": "In our tests of r²SCAN on three strongly magnetic metals, the net moment's fall with pressure was within 12% of the measured one in two of them, but three times too small in YFe₂, and in 29 crystals whose d ln m/d ln V was 1 or more, another meta-GGA found no magnetic order in half, and typically differed by a factor of two in the rest."}, "notes": ["The remaining notes are on the crystal's structure and ground state.", "r²SCAN puts the magnetic metals Cr, Fe and Co too low in energy beside many of their compounds, so one that has been made can seem unstable, most of all where that element is among its competing phases.", "r²SCAN can give a metal moments that are too large, or that the real one lacks, and can choose the wrong order."], "caution": "The crystal's structure or ground state is in some doubt; see the notes after the results.", "structure": {"cell": {"a": 3.018, "b": 4.052, "c": 7.977}, "sites": [["Fe", "2a", 0, 0, 0], ["Fe", "4j", 0.5, 0, 0.2405], ["Al", "2c", 0.5, 0.5, 0]], "relaxed_in": "r²SCAN", "starting_structure": "a calculated one from the Alexandria database"}, "values": {"log_moment_slope_with_log_volume": 0.63, "hydrostatic_bulk_modulus_GPa": 155}, "measured": ["Measured on Fe3Al (Fm-3m): bulk modulus 136 GPa (298 K, isothermal)."], "ground_state": {"method": "r²SCAN", "program": "dft", "energy_above_hull_meV_per_atom": 19, "magnetic_order": "ferromagnetic"}, "notes_on_the_results": {"notes": ["With 2% less and more volume (steps of 0.02 in ln V), and the shape and atoms relaxed, in the same magnetic order, the pressure changes by +3.25 and −2.96 GPa, which is a bulk modulus of 155 GPa. Each 1% of volume changes a by 0.37%, b by 0.33% and c by 0.30%.", "The integral of the spin density's size, which is 2.15 μB per atom, changes by −1.26% when squeezed and by +1.26% when stretched, so d ln m/d ln V is 0.63. The net moment changes by −0.083 and +0.083 μB per formula unit.", "The remaining notes are on the crystal's structure and ground state.", "The crystal lies 19 meV per atom above another structure of this formula, one from our own calculations in space group R-3m."]}, "run_times": {"this_property": ["r²SCAN relaxation in a fixed cell, 8 runs (4 atoms, 4,320 k-points, spin-polarised): from 14 s (1 step) to 25 s (3 steps) on 16 vCPUs (AMD EPYC), summing to 2.4 min."]}}